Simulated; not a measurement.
{"formula": "Cs2AgAmCl6", "space_group": "Fm-3m", "property": "effective masses", "method": {"name": "r²SCAN+rVV10 without spin–orbit coupling or phonons, as the bare bands' conductivity masses, averaged over each edge's carriers at 300 K", "program": "The DFT code and BoltzTraP2 26.3.1"}, "notes": ["The distance to the next band is the least at one k-point, among the states within 0.1 eV of the edge.", "The masses are averaged over magnetic domains.", "The moments are held in their order, which a real crystal may have lost at 300 K. Another order, even of nearly the same energy, can halve or double a heavy mass.", "In reality an actinide's 5f bands are much changed by spin–orbit coupling and by correlation, which are left out, so the figures for any edge that is made of them are only a rough guide.", "The remaining notes are on the crystal's structure and ground state.", "Nearly all the compounds of Am from which the hull is built are copies of like elements' compounds, so a missing competing phase is likelier than usual.", "A partly filled 5f shell has several states in r²SCAN, and a calculation can end in one that is up to 0.1 eV per atom above the lowest, with another gap and another ranking of the magnetic orders. In our tests against measurement, r²SCAN bound trivalent americium too weakly, by about 0.8 eV for each Am atom, and tetravalent by 0.4. So it can make americium divalent where it really isn't.", "The ground state's moments on americium are the spins alone, without the orbital moments that spin–orbit coupling brings. In trivalent americium, the usual kind, the orbital moment cancels the spin, so americium may really have no moment.", "r²SCAN puts the filled 5f levels of americium too high and the empty ones too low, so the real gap may be much wider than r²SCAN's, as it was by 1.5 to 2 eV in our tests of three dioxides.", "r²SCAN+rVV10 can choose the wrong magnetic order, or give one to a crystal that really has none."], "caution": "Some of these results are doubtful; see the notes after them.", "structure": {"cell": {"a": 10.739}, "sites": [["Cs", "8c", 0.25, 0.25, 0.25], ["Ag", "4a", 0, 0, 0], ["Am", "4b", 0.5, 0.5, 0.5], ["Cl", "24e", 0.2498, 0, 0]], "relaxed_in": "r²SCAN+rVV10", "starting_structure": "a guess, made by putting other elements into another crystal's structure, with its cell estimated from like compounds, by learned potentials and a fit to DFT's volumes"}, "values": {"electron_mass_mₑ": 4.2, "electron_density_of_states_mass_mₑ": 4.1, "effective_density_of_conduction_states_at_300_K_per_cm3": 2.1e+20, "distance_to_the_next_conduction_band_of_its_spin_eV": 2.58, "hole_mass_mₑ": 4.1, "hole_density_of_states_mass_mₑ": 5.4, "effective_density_of_valence_states_at_300_K_per_cm3": 3.1e+20, "distance_to_the_next_valence_band_of_its_spin_eV": 0.0}, "ground_state": {"method": "r²SCAN+rVV10", "program": "dft", "energy_above_hull_meV_per_atom": 2, "magnetic_order": "antiferromagnetic", "kind_of_order_is_decided_in_this_method": false}, "notes_on_the_results": {"notes": ["The gap of these bands, 0.42 eV, is well under HSE06's, 2.45, so their edges may be other states than the real ones, or have other shapes.", "The magnetic cell is twice as large as the crystal's primitive cell. That folds the bands, so the next band can be the same one, brought from another wavevector.", "The remaining notes are on the crystal's structure and ground state.", "The magnetic order is undecided, since the lowest states are too close to rank with confidence. The spins lie 7.6 Å or more apart and hardly couple, so they would be paramagnetic at all but the lowest temperatures.", "A distortion to a lower symmetry strains the crystal by up to 1.0% and shifts atoms by up to 0.03 Å, which is averaged out in the structure that is given."], "on_the_method": {"known_error": "We have no test on magnets or on bands as narrow as its electrons' and holes', whose masses depend strongly on the functional, and whose real carriers often hop as small polarons."}}, "run_times": {"this_property": ["r²SCAN+rVV10 single point with band energies, 5 runs (20 atoms, 64 k-points, spin-polarised): from 93 s (bands at 30 k-points) to 13 min (bands at 320 k-points) on 16 vCPUs (Intel Xeon), summing to 32 min.", "BoltzTraP2, band interpolation and Boltzmann transport (20 atoms, 6 bands, 416 irreducible k-points): 3 s on 4 vCPUs (Intel Xeon).", "Together these used 8.6 vCPU-hours."]}}